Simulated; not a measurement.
{"formula": "CaGeP2", "space_group": "I-42d", "property": "effective masses", "method": {"name": "r²SCAN without spin–orbit coupling or phonons, as the bare bands' conductivity masses, averaged over each edge's carriers at 300 K", "program": "The DFT code and BoltzTraP2 26.3.1", "known_error": "In our tests against HSE06 with spin–orbit coupling, r²SCAN's mean masses were 8% off for the electrons of 12 semiconductors and 13% off for the holes of nine, which were mostly too light."}, "notes": ["A carrier's mass is the harmonic mean over directions.", "The distance to the next band is the least at one k-point, among the states within 0.1 eV of the edge.", "Coordinates of k are in the reciprocal axes of the conventional cell."], "values": {"electron_mass_mₑ": 0.55, "electron_masses_by_direction_mₑ": {"in the ab plane": 0.58, "along c": 0.49}, "electron_density_of_states_mass_mₑ": 1.4, "effective_density_of_conduction_states_at_300_K_per_cm3": 4e+19, "conduction_bottom_at": "near k = (0.67, 0, 0)", "distance_to_the_next_conduction_band_eV": 0.14, "hole_mass_mₑ": 0.43, "hole_masses_by_direction_mₑ": {"in the ab plane": 0.69, "along c": 0.25}, "hole_density_of_states_mass_mₑ": 0.47, "effective_density_of_valence_states_at_300_K_per_cm3": 8.1e+18, "valence_top_at": "Γ", "distance_to_the_next_valence_band_eV": 1.17}, "structure": {"cell": {"a": 6.675, "c": 8.28}, "sites": [["Ca", "4a", 0, 0, 0], ["Ge", "4b", 0, 0, 0.5], ["P", "8d", 0.318, 0.25, 0.125]], "relaxed_in": "r²SCAN", "starting_structure": "a calculated one from the Alexandria database"}, "ground_state": {"method": "r²SCAN", "program": "dft", "energy_above_hull_meV_per_atom": 88, "magnetic_order": "none"}, "notes_on_the_results": {"notes": ["The remaining notes are on the crystal's structure and ground state.", "At its size, the gap in r²SCAN is typically 20 to 40% too narrow, by our tests, and can be under half the real one."]}, "run_times": {"this_property": ["r²SCAN single point with band energies, 3 runs (8 atoms, 75 k-points): from 6 s (bands at 1 k-point) to 20 s (bands at 139 k-points) on 4 vCPUs (Intel Xeon), summing to 38 s.", "r²SCAN single point with band energies, 4 runs (8 atoms, 75 k-points): from 8 s (bands at 253 k-points) to 13 s (bands at 320 k-points) on 16 vCPUs, summing to 45 s.", "BoltzTraP2, band interpolation and Boltzmann transport (8 atoms, 3 bands, 604 irreducible k-points): 25 s on 4 vCPUs (AMD EPYC).", "Together these used 16 vCPU-minutes."]}}